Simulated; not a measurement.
{"formula": "Er2CuGe4O12", "space_group": "P-1", "property": "magnetic ground state among collinear orders", "method": {"name": "r²SCAN+U (U = 3 eV on Cu)", "program": "our DFT code", "known_error": "It can choose the wrong order, or give one to a crystal that really has none, and on three antiferromagnets of divalent Cu in our tests, r²SCAN with a U made the strongest coupling 1.3 to 1.9 times the measured one. Its competing phases and elements may have used one too. Put on one zero, their energies agreed within 0.13 meV per atom in nine of ten, but about one magnetic run in fifty ended in another state."}, "notes": ["The moments are spins alone, and a site's is that within a sphere whose radius is about 0.4 of its atom's shortest bond.", "A label such as O3 counts that element's sites, in the structure's order.", "Er is calculated as trivalent, with its 4f electrons held in the core, so their moment and levels are left out. Its PAW file is pslibrary's, regenerated with an added f projector that was set by agreement with VASP.", "In our tests on ten oxides and oxychlorides of divalent Cu, the gap in r²SCAN with a U missed measured ones by 0.4 eV on average, and was from 1.0 too narrow to 0.4 too wide."], "caution": "Some of these results are doubtful; see the notes after them.", "values": {"magnetic_order_without_4f_moments": "ferromagnetic", "kind_of_order_is_decided_in_this_method": false, "net_moment_without_4f_moments_μB_per_formula_unit": 1.0, "magnetisation_without_4f_moments_T": 0.047, "site_moments_without_4f_moments_μB": {"Cu": 0.74, "O3": 0.05, "O4": 0.05}, "list_of_orders": [{"order": "spins opposed in none of the Cu–Cu pairs at 4.92 Å, all at 7.14 Å and none at 7.85 Å", "energy_meV_per_magnetic_atom": -0.2}, {"order": "spins opposed in none of the Cu–Cu pairs at 4.92 Å, all at 7.14 Å and all at 7.85 Å", "energy_meV_per_magnetic_atom": -0.1}, {"order": "spins opposed in all of the Cu–Cu pairs at 4.92 Å, none at 7.14 Å and none at 7.85 Å", "energy_meV_per_magnetic_atom": -0.1}, {"order": "spins opposed in all of the Cu–Cu pairs at 4.92 Å, none at 7.14 Å and all at 7.85 Å", "energy_meV_per_magnetic_atom": -0.1}, {"order": "parallel spins", "energy_meV_per_magnetic_atom": 0}]}, "structure": {"cell": {"a": 4.924, "b": 7.135, "c": 7.848, "alpha": 66.56, "beta": 87.38, "gamma": 77.67}, "sites": [["Er", "2i", 0.0465, 0.7687, 0.4533], ["Cu", "1a", 0, 0, 0], ["Ge", "2i", 0.4199, 0.3811, 0.793], ["Ge", "2i", 0.4614, 0.164, 0.2245], ["O", "2i", 0.2174, 0.4236, 0.6018], ["O", "2i", 0.2259, 0.065, 0.3904], ["O", "2i", 0.2479, 0.0109, 0.7955], ["O", "2i", 0.2527, 0.7733, 0.1949], ["O", "2i", 0.2671, 0.2998, 0.01], ["O", "2i", 0.4089, 0.6565, 0.7138]], "relaxed_in": "r²SCAN+U (U = 3 eV on Cu)", "starting_structure": "a measured one from the Crystallography Open Database"}, "ground_state": {"method": "r²SCAN+U", "program": "our DFT code", "energy_above_hull_meV_per_atom": 23}, "notes_on_the_results": {"notes": ["By their coarse meshes of k-points, the list's energies can be several meV off.", "The magnetic order is undecided, since the lowest states are too close to rank with confidence. One of them has opposed spins and no net moment, and the values are for another.", "No state is clearly lower than this one, of those found from nine collinear starts. The list's distances and energies, per Cu, are from rougher runs with fewer k-points, on the structure relaxed from parallel spins. With the full k-points, and relaxed only where that promised a gain, the best other state lies 0.1 meV per Cu lower. That is so slight that parallel spins are shown by convention. The gap depends on the order: in r²SCAN+U and on the same k-points, another state, with opposed spins and no net moment, has a gap that is 0.11 eV wider. The list leaves out further states, from −0.1 up.", "The electrons with a U may settle in several states, and this is the lowest that a search found in this cell."]}}